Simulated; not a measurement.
{"formula": "CaBrCl", "space_group": "P2_1/m", "property": "spin–orbit splittings at the band edges", "method": {"name": "r²SCAN with spin–orbit coupling", "program": "dft", "known_error": "In our tests on 11 semiconductors with no atom heavier than tellurium, r²SCAN's split-off energies were typically 5% under the measured ones (in Carrier and Wei, arXiv:cond-mat/0403409), while its gaps are usually too narrow, and its spin splittings have had only one test against measurement (Sakano et al., arXiv:1205.3005)."}, "notes": ["The bands, and so the gap, were made self-consistent with spin–orbit coupling, with no atom moved.", "The crystal has an inversion, which with time reversal keeps every level twofold, so no band's spins are split.", "Coordinates of k are in the reciprocal axes of the conventional cell.", "The remaining notes are on the crystal's structure and ground state.", "The gap of a halide in r²SCAN+rVV10 is typically 25 to 35% too narrow, by our tests."], "caution": "Some of these results are doubtful; see the notes after them.", "structure": {"cell": {"a": 6.543, "b": 4.161, "c": 7.212, "beta": 112.73}, "sites": [["Ca", "2e", 0.0023, 0.25, 0.2569], ["Br", "2e", 0.258, 0.25, 0.0084], ["Cl", "2e", 0.7708, 0.25, 0.5041]], "relaxed_in": "r²SCAN+rVV10", "starting_structure": "a calculated one from the Alexandria database"}, "values": {"r²SCAN_gap_without_the_coupling_eV": 5.13, "r²SCAN_gap_with_the_coupling_eV": 5.06, "valence_top_at": "Γ", "conduction_bottom_at": "near k = (0.5, 0.48, −0.5)", "valence_spin_splitting_meV": 0, "valence_spin_splitting_coefficient_α_eV_Å": 0, "conduction_spin_splitting_meV": 0, "conduction_spin_splitting_coefficient_α_eV_Å": 0}, "ground_state": {"method": "r²SCAN+rVV10", "program": "dft", "energy_above_hull_meV_per_atom": 18, "magnetic_order": "none"}, "notes_on_the_results": {"notes": ["Without the coupling, the valence edge at Γ has three levels within 602 meV. With it, the second pair of levels there lies 401 meV lower than the first, and the third 773 meV lower. The closest fit to one threefold level has a split-off energy of 397 meV. That doesn't count as a value, since levels so far apart may be unrelated, and fit by chance.", "Without the coupling, the conduction edge isn't a threefold level that lies clear of the other bands, so it gets no split-off energy."]}, "run_times": {"this_property": ["r²SCAN single point, 2 runs (6 atoms): 6 s (48 k-points) and 14 s (200 k-points) on 4 vCPUs (Intel Xeon).", "r²SCAN single point with band energies, 4 runs (6 atoms, 48 k-points): from 9 s (bands at 19 k-points) to 16 s (bands at 120 k-points) on 4 vCPUs (Intel Xeon), summing to 44 s.", "r²SCAN+SOC single point with band energies (6 atoms, 48 k-points, with a search for the band edges over many further k-points): 8 s on 16 vCPUs (Intel Xeon).", "Together these used 6.4 vCPU-minutes."]}}